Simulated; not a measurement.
{"series": "Selective deposition: each precursor, with no inhibitor, on two surfaces. The first is bare Mo(110), and the second is amorphous Si₂N₂O with 1.7 NH₂, 3.4 OH and 3.4 NH per nm²", "what_changes": "the precursor", "about": "These values are gathered from the members' own records, and the series may have further members that aren't given here. A pair of members is compared in the methods that have both. The methods disagree on it if two put it in opposite orders, each by more than any stated margin, and it's otherwise too close to tell if one is within that margin. Signs are counted likewise. A percentage is null where the mean size is within the margin. Agreement between methods doesn't show that they're right.", "quantities": [{"quantity": "log₁₀ of the precursor's uptake on the first surface over that on the second, at 250 °C", "methods_and_checks": ["Plane-wave PAW DFT, on periodic slabs. Learned potentials quenched any glass and proposed the poses and paths, and r²SCAN+rVV10 refined the lowest, so it gives the structures, bond lengths and charges. The other functionals' energies are single points on those structures, with hybrids only where the slab has a gap. A lower pose or path may exist, and only a few sorts of first reaction were searched. Rates are by transition-state theory, with the precursor at 10 Pa, and some vibrations only estimated. They can't exceed the collisions, so methods that reach that limit agree whatever their barriers. The precursor's uptake is how often an empty site gains it for at least a second. Where the bound molecule stays that long, every collision is assumed to count, less any that a calculated saddle before that state turns back. Otherwise it's the collisions times the chance of its likeliest reaction that leaves its central atom there. It has a range where a product can fall back or carry that atom off, or where the whole molecule, if it ignored its neighbours, would fill most sites but leaves within a second, as the further step that uses that state up takes a second or no time. Where r²SCAN+rVV10 has a by-product leave within that second, its calculated exit is the further step, and gives no range. A method that gives a member such a range has no value for it, so the tallies leave it out, and can overstate the agreement. An H that splits off on a metal is assumed not to return. rev-vdW-DF2 and optB88-vdW are close kin, so their agreement shows little. A star marks what is bound to the surface, and ·H a molecule or ligand that has taken up a hydrogen. This method's transition states missed our check against measurements: r²SCAN+rVV10 put 18 of 19, mostly of small molecules on silicon and metals, lower against the gas than experiments do, and was off by 0.38 eV on average (76% of their mean size, or 3.7 decades in a rate at 250 °C), and rev-vdW-DF2 by 0.30 eV (59%). A second check judged r²SCAN+rVV10's mean errors by pass marks that we fixed beforehand. Its measurements are mostly of small molecules, and its desorptions mostly of weakly bound ones, near 200 K. The 55 free-energy barriers to desorption from metals were 22% off, mostly too high, which passes, but is no better than guessing one value for all (rev-vdW-DF2 was 30% off, mostly too low, and misses). Without Au and Ag r²SCAN+rVV10's error is 32%, which would miss. The 31 on bare oxides and graphite were 18% off, which passes (rev-vdW-DF2 was 29% off, and misses). The 20 prefactors of desorption were 1.5 decades off, mostly too high, which only just passes, but is no better than guessing one value for all. The 16 free-energy barriers to a first reaction on metals were 26% off, mostly too low, which misses (rev-vdW-DF2 was 26% off, mostly too low, and misses). The 14 free-energy barriers to a layer's decomposition on metals were 51% off, mostly too high, which misses, and is no better than guessing one value for all (rev-vdW-DF2 was 50% off, and misses). The worst was four times too high, in a perfect layer that left its fragments no free site, and 3 more layers gave no value. The 10 chances that a precursor reacts at a collision were 4.2 decades off, too high in 8, which misses, and is no better than guessing one value for all (rev-vdW-DF2 was 4.0 decades off, too high in 8, and misses). About half of those references are our estimates from the dose that saturates a face, whereas the calculation is for its best site. The 12 chances that H₂ or CH₄ reacts at a collision with a metal were 1.6 decades off, too high in 12, which passes (rev-vdW-DF2 was 1.0 decades off, too high in 10, and passes). The 43 full layers' densities were 27% off, which misses. On metals the outcome was right for 42 of 43 molecules that react on heating, and 18 of 27 that leave whole, which misses. Another 5 of its slowest cases hadn't ended. No rate was checked for a precursor of Mo, Ru or Hf, on a native oxide, or for any precursor on a layer. Such calculations failed our test of whether they predict a measured selectivity. A kinetic rule, which we fixed beforehand, turned their energies into a call of growth on one surface, on the other, or with no selectivity. It was right for 22 of 50 published cases (44%), where always saying “no selectivity” is right for 25. Of the 25 selective cases it got 6 and had 3 backwards, and it called 9 of the other 25 selective. Where all the functionals agreed it was right for 19 of 38. On 24 further cases it got 11, as does that same guess. This tests the slabs, the energies and that rule together, and says nothing of any one energy's accuracy. The simpler comparisons of rates that are given here weren't tested themselves, and neither they nor the methods' agreement should be read as a forecast of whether or where a film grows. Each surface is one small, ideal patch, which is taken to stay as it is. A rate is that of the most reactive site that was found, however scarce, so a face with few such sites can seem as reactive as one with many. Steps, grain boundaries, dirt, later reactions, the precursor's decomposition in the gas and the growth of nuclei are left out, so a ratio of first steps' rates isn't a film's selectivity."], "members": [{"member": "Mo(CO)₆ [hexacarbonylmolybdenum]", "note": "By r²SCAN+rVV10, on Mo(110) the precursor binds by 5.4 eV and stays, and is assumed to be taken up at every collision, which is an upper limit, as any barrier on its way in is left out. On Mo(110) its bound state already has a bond far longer than in the gas, and so is partly reacted. On Si₂N₂O the precursor is taken up by reacting (Mo(CO)₆ → Mo(CO)₅* + CO), at about 10^-6 s⁻¹. Its calculated uptake is at least tenfold faster on Mo(110) by all 3 methods. Its binding on Mo(110) has these doubts. The bound molecule has a bond far longer than in the gas (Mo–C, by 22%), so it's only loosely called whole.", "r²SCAN+rVV10": 10.2, "rev-vdW-DF2": 11.5, "optB88-vdW": 8.8}, {"member": "MoCl₅ [molybdenum pentachloride]", "note": "By r²SCAN+rVV10, on Mo(110) the precursor binds by 6.8 eV and stays, and is assumed to be taken up at every collision, which is an upper limit, as any barrier on its way in is left out. On Si₂N₂O the precursor is taken up by reacting (O–H* + MoCl₅ → O–MoCl₄* + HCl), at about 10^4 s⁻¹. Its calculated uptake is within tenfold on the two by all 3 methods. It's over 1 s⁻¹ on both by all 3 methods. Its binding on Mo(110) has these doubts. The search for poses also met a reacted state (MoCl₅ → MoCl₃* + Cl* + Cl*) at about -7.7 eV in r²SCAN+rVV10, below the bound molecule and every product on the surface that is given. No path to it is given, so the molecule may be held more firmly than these values and rates suggest. Its binding on Si₂N₂O has these doubts. One of the face's protons moved to, or well towards, another atom under the bound molecule. The binding includes that, and no barrier to it was searched for. Its reaction on Si₂N₂O has these doubts. Its saddle is very loose, or another motion's.", "r²SCAN+rVV10": 0.0, "rev-vdW-DF2": 0.0, "optB88-vdW": 0.0}, {"member": "MoF₆ [molybdenum hexafluoride]", "note": "By r²SCAN+rVV10, on Mo(110) the precursor binds by 3.4 eV and stays, and is assumed to be taken up at every collision, which is an upper limit, as any barrier on its way in is left out. On Si₂N₂O the precursor is taken up by reacting (O–H* + MoF₆ → O–MoF₅* + HF), at about 10^4 s⁻¹. Its calculated uptake is within tenfold on the two by r²SCAN+rVV10, but at least tenfold faster on Mo(110) by rev-vdW-DF2 and optB88-vdW. It's over 1 s⁻¹ on both by all 3 methods. Its binding on Si₂N₂O has these doubts. One of the face's protons moved to, or well towards, another atom under the bound molecule. The binding includes that, and no barrier to it was searched for. Its reaction on Si₂N₂O has these doubts. The bound molecule, or a like form of it, lies on its path, past a saddle at -0.54 eV in r²SCAN+rVV10. That saddle counts in the rate from the gas and in desorption, though another way in might be lower. The top that is given is the highest after it, and its vibrations are estimated.", "r²SCAN+rVV10": 0.6, "rev-vdW-DF2": 3.3, "optB88-vdW": 1.7}, {"member": "MoOCl₄ [tetrachlorooxomolybdenum]", "note": "By r²SCAN+rVV10, on Mo(110) the precursor is taken up by reacting (MoOCl₄ → MoOCl₃* + Cl*), at about 10^4 s⁻¹. On Mo(110) DFT didn't search for a barrier on the way to that path's start, so the rate may be too high. On Si₂N₂O the precursor is taken up by reacting (O–H* + MoOCl₄ → O–MoOCl₃* + HCl), at about 10^4 s⁻¹. Its calculated uptake is within tenfold on the two by all 3 methods. It's over 1 s⁻¹ on both by all 3 methods. Its binding on Mo(110) has these doubts. No bound state of the whole molecule was found. The search for poses also met a reacted state (MoOCl₄ → MoOCl* + Cl* + Cl* + Cl*) at about -8.4 eV in r²SCAN+rVV10, below the bound molecule and every product on the surface that is given. No path to it is given, so the molecule may be held more firmly than these values and rates suggest. Its reaction on Mo(110) has these doubts. Its reaction on Si₂N₂O has these doubts. At its path's end the HCl has given its proton to another atom, so its desorption energy includes its forming again.", "r²SCAN+rVV10": 0.0, "rev-vdW-DF2": 0.3, "optB88-vdW": 0.0}]}, {"quantity": "the precursor's binding energy on the first clean surface less that on the second, in eV, which is negative where the first binds it more strongly"}]}